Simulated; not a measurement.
{"formula": "C14H22Cl4N2NiO10", "space_group": "P-1", "property": "Bader charges", "method": {"name": "r²SCAN+rVV10, with Bader's analysis of the density", "program": "our DFT code", "known_error": "In our tests on over 100 crystals, our DFT code's and VASP's mean charges of an element differed by 0.01 e in the median, and by about 0.3 e at most, in perchlorates, where our DFT code's match a calculation with all the electrons."}, "notes": ["Sites are numbered by element in the order of the structure's list, and are given only where an element's atoms differ by 0.05 e or more.", "A Bader charge is not an oxidation state: in a salt it's usually smaller, and in an alloy it also counts how the atoms share the space.", "Our own script averages the atoms' charges, and gives any maximum of the density on a bond between two like atoms of a non-metal or metalloid to those atoms.", "The remaining notes are on the crystal's structure and ground state.", "Without a U, the gap in r²SCAN+rVV10 of a compound with moments on an open d shell can be several times too narrow.", "r²SCAN+rVV10 can choose the wrong magnetic order, or give one to a crystal that really has none."], "caution": "The crystal's structure or ground state is in some doubt; see the notes after the results.", "structure": {"cell": {"a": 5.665, "b": 8.355, "c": 11.782, "alpha": 95.61, "beta": 102.07, "gamma": 100.45}, "sites": [["N", "2i", 0.0271, 0.5596, 0.8254], ["H", "2i", 0.0241, 0.6205, 0.3191], ["H", "2i", 0.0793, 0.946, 0.2226], ["H", "2i", 0.1362, 0.2519, 0.2244], ["H", "2i", 0.1083, 0.3787, 0.9276], ["H", "2i", 0.2608, 0.6457, 0.2412], ["H", "2i", 0.2385, 0.4881, 0.3324], ["H", "2i", 0.3099, 0.9059, 0.1731], ["H", "2i", 0.2824, 0.5825, 0.9846], ["H", "2i", 0.3499, 0.4663, 0.8648], ["H", "2i", 0.3392, 0.155, 0.9222], ["H", "2i", 0.4843, 0.1476, 0.048], ["Ni", "1a", 0, 0, 0], ["C", "2i", 0.01, 0.7156, 0.8402], ["C", "2i", 0.1342, 0.5552, 0.2727], ["C", "2i", 0.2029, 0.4934, 0.9061], ["C", "2i", 0.2556, 0.0602, 0.6901], ["C", "2i", 0.3807, 0.0287, 0.5907], ["C", "2i", 0.4199, 0.1458, 0.517], ["C", "2i", 0.4583, 0.8821, 0.5718], ["O", "2i", 0.0273, 0.0164, 0.6673], ["O", "2i", 0.1473, 0.8211, 0.9211], ["O", "2i", 0.139, 0.9206, 0.1499], ["O", "2i", 0.3258, 0.1633, 1.0051], ["O", "2i", 0.3967, 0.1286, 0.7872], ["Cl", "2i", 0.3033, 0.3211, 0.5332], ["Cl", "2i", 0.3983, 0.7342, 0.6609]], "relaxed_in": "r²SCAN+rVV10", "starting_structure": "a measured one from the Crystallography Open Database"}, "values": {"mean_charges_e": {"N": -1.32, "H": 0.28, "Ni": 1.4, "C": 0.61, "O": -1.26, "Cl": -0.22}, "charges_of_unlike_sites_e": {"H1": 0.06, "H2": 0.65, "H3": 0.11, "H4": 0.09, "H5": 0.07, "H6": 0.06, "H7": 0.64, "H8": 0.07, "H9": 0.04, "H10": 0.64, "H11": 0.62, "C1": 1.5, "C2": 0.32, "C3": 0.32, "C4": 1.81, "C5": 0.08, "C6": 0.15, "C7": 0.13, "O1": -1.25, "O2": -1.25, "O3": -1.28, "O4": -1.23, "O5": -1.27}, "mean_basin_volumes_Å3": {"N": 11.5, "H": 4.7, "Ni": 8.8, "C": 8.1, "O": 16.3, "Cl": 28.7}}, "ground_state": {"method": "r²SCAN+rVV10", "program": "our DFT code", "energy_above_hull_meV_per_atom": 217, "magnetic_order": "ferromagnetic", "kind_of_order_is_decided_in_this_method": false}, "notes_on_the_results": {"notes": ["The remaining notes are on the crystal's structure and ground state.", "Its volume ends 6% smaller than in the measured structure from which it began. The calculation leaves out thermal and zero-point expansion.", "The magnetic order is undecided, since the lowest states are too close to rank with confidence."]}, "run_times": {"this_property": ["Our DFT code, r²SCAN+rVV10 single point with Bader charges (53 atoms, 96 k-points, spin-polarised): 1.8 min on 16 vCPUs (AMD EPYC)."]}}